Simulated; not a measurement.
{"formula": "LaZrTaN3", "space_group": "P2_1/m", "property": "orbital make-up of the electronic states", "method": {"name": "r²SCAN, with Löwdin's projections of the states", "program": "our DFT code", "known_error": "In our tests on 61 crystals, our DFT code and VASP agreed within 0.05 eV on a centre and 1 point on a share nine times in ten, but another choice of orbitals often changes a share by 10 to 60% of itself, and typically moves a centre by 0.1 eV, or by 0.3 for an early metal's d and 0.7 for a metal's p."}, "notes": ["Our DFT code projects the states on free atoms' orbitals, made orthogonal by Löwdin's method, and our own script averages over energy, so counts and shares are approximate.", "A shell's centre is the mean energy of the middle 80% of its filled states, over all its element's atoms, and its marks are the means around their 10% and 90% points. Its count includes its share of the bonds, so a formally empty shell has one too.", "What a shell has below the lowest energy that is counted, as in the 2s bands of N, O and F, is left out, so its count can be short.", "Energies are from the Fermi level, and states are counted down to −12 eV. A shell may have gaps between its marks, so its centre is a mean and needn't be a level. Weight in a distant band can pull a mark far out, and the centre too.", "Densities of states are of both spins, and are converged to about 5%, except beside narrow peaks and in dips. Those at the Fermi level are averaged over about 0.1 eV, so beside a steep edge they take in its tail.", "The rest of the states lies in shells that aren't named, such as most elements' outer s, or in no orbital, as between the atoms. Most metals' empty p shells aren't projected on, so their neighbours' counts and shares take in part of that weight.", "The d shell of La is wide enough to take in part of the neighbours' states, so its weight in the filled states and at the Fermi level can be too high.", "The f shell of La is empty in the free atom, so its count is mixed in from other states, and its weight in the filled states and at the Fermi level depends much on the projection.", "These states are calculated without spin–orbit coupling, which would split Ta 5d."], "structure": {"cell": {"a": 5.803, "b": 3.317, "c": 8.567, "beta": 103.71}, "sites": [["La", "2e", 0.1454, 0.25, 0.1904], ["Zr", "2e", 0.7322, 0.25, 0.4514], ["Ta", "2e", 0.3778, 0.25, 0.86], ["N", "2e", 0.0685, 0.25, 0.6567], ["N", "2e", 0.533, 0.25, 0.6523], ["N", "2e", 0.7321, 0.25, 0.0159]], "relaxed_in": "r²SCAN", "starting_structure": "a calculated one from the Alexandria database"}, "values": {"filled_shells": {"La 5d": {"electrons_per_atom": 1.7, "centre_eV": -3.5, "lower_mark_eV": -6.0, "upper_mark_eV": -0.6}, "La 4f": {"electrons_per_atom": 0.3, "centre_eV": -2.54, "lower_mark_eV": -5.4, "upper_mark_eV": -0.3}, "Zr 4d": {"electrons_per_atom": 2.3, "centre_eV": -3.56, "lower_mark_eV": -5.7, "upper_mark_eV": -0.6}, "Ta 5d": {"electrons_per_atom": 3.2, "centre_eV": -3.54, "lower_mark_eV": -6.0, "upper_mark_eV": -0.4}, "N 2p": {"electrons_per_atom": 4.0, "centre_eV": -4.34, "lower_mark_eV": -6.0, "upper_mark_eV": -2.6}}, "states_at_the_fermi_level_per_eV_per_atom": 0.29, "mean_states_per_eV_per_atom_in_ranges_from_the_fermi_level": {"−1.5 to 0 eV": 0.32, "−0.3 to 0 eV": 0.31, "0 to 0.3 eV": 0.29, "0 to 1.5 eV": 0.3}, "shares_at_the_fermi_level_percent": {"Ta 5d": 39, "Zr 4d": 21, "N 2p": 19, "La 5d": 12, "La 4f": 5, "the rest": 5}, "states_at_the_fermi_level_per_eV_per_atom_of_its_element": {"La 5d": 0.2, "La 4f": 0.086, "Zr 4d": 0.36, "Ta 5d": 0.67, "N 2p": 0.11}}, "ground_state": {"method": "r²SCAN", "program": "our DFT code", "energy_above_hull_meV_per_atom": 54, "magnetic_order": "none"}, "notes_on_the_results": {"notes": ["Within 1.5 eV of the Fermi level the density of states, per eV and atom and averaged over about 0.1 eV, is highest (0.48) at +1.35 eV. Within 1.5 eV of the Fermi level it is lowest (0.18) at the lower end of that range."]}, "run_times": {"this_property": ["Our DFT code, r²SCAN single point with density of states (12 atoms, 385 k-points, 1,920-point k-mesh for the density of states): 32 s on 16 vCPUs (AMD EPYC)."]}}